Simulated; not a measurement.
{"formula": "Ir2WGa", "space_group": "P4/mmm", "property": "relaxed structure and formation energy", "method": {"name": "r²SCAN", "program": "our DFT code", "known_error": "On alloys and other crystals with few anions or none in our tests, it missed measured formation enthalpies by 0.05 eV per atom and volumes by 1.5% on average. Its competing phases and elements may have used any of our builds. Put on one zero, their energies agreed within 0.13 meV per atom in nine of ten, but about one magnetic run in fifty ended in another state."}, "notes": ["A learned potential took the relaxation's first steps, and DFT finished it. No distortion of lower symmetry was looked for, except any that an order of spins or orbitals brings, so the crystal may be unstable against one.", "The values with spin–orbit coupling rest on a further run, with no atom moved. All the others leave it out. In our tests on six compounds, our DFT code and VASP differed by 0.01 eV per atom on average in the coupling's effect on the formation energy.", "The hull is built from a list of measured and predicted phases of these elements, in the same method. Most of those were relaxed by a learned potential and then loosely by DFT, which in a few left the potential's cell as it was.", "In our tests the cohesive energies of 22 transition metals missed by 0.4 eV per atom on average, and a compound carries its elements' errors in proportion.", "The states at the Fermi level are averaged over about 0.1 eV.", "The formation energy is relative to fcc Ir, bcc W and α-Ga.", "Our list of phases has no other structure of this formula, so none was compared."], "structure": {"cell": {"a": 2.829, "c": 7.168}, "sites": [["Ir", "2g", 0, 0, 0.2605], ["W", "1c", 0.5, 0.5, 0], ["Ga", "1d", 0.5, 0.5, 0.5]], "relaxed_in": "r²SCAN", "before_relaxation": {"source": "a calculated one from the Alexandria database", "space_group": "P4/mmm", "cell": {"a": 2.835, "c": 7.362}, "sites": [["Ir", "2g", 0, 0, 0.2554], ["W", "1c", 0.5, 0.5, 0], ["Ga", "1d", 0.5, 0.5, 0.5]]}}, "values": {"formation_energy_eV_per_atom": -0.397, "energy_above_hull_meV_per_atom": 10, "cohesive_energy_eV_per_atom": 6.66, "band_gap_eV": 0.0, "states_at_fermi_level_per_eV_per_atom": 0.33, "unenhanced_sommerfeld_coefficient_mJ_per_K2_per_mol_of_atoms": 0.77, "density_g_per_cm3": 18.46, "volume_Å3_per_atom": 14.34, "magnetic_order": "none", "formation_energy_with_spin_orbit_eV_per_atom": -0.372, "band_gap_with_spin_orbit_eV": 0.0, "states_at_fermi_level_with_spin_orbit_per_eV_per_atom": 0.33, "dimensions_of_bonding": 3, "is_polar": false, "nearest_neighbours_Å": {"Ir–Ga": 2.64, "Ir–W": 2.74}, "neighbours": {"Ir": "4 Ga at 2.64 Å, 4 W at 2.74 Å and 4 Ir at 2.83 Å [cuboctahedron]", "W": "8 Ir at 2.74 Å and 4 W at 2.83 Å [cuboctahedron]", "Ga": "8 Ir at 2.64 Å and 4 Ga at 2.83 Å [cuboctahedron]"}, "shortest_distances_of_other_pairs_Å": {"W–Ga": 3.58}, "lowest_mixture_of_other_formulas": [{"formula": "Ir3Ga5", "space_group": "P-4n2", "share_of_atoms": 0.4, "formation_energy_eV_per_atom": -0.517, "structure_is_from": "the Materials Project"}, {"formula": "WIr2", "space_group": "Pnma", "share_of_atoms": 0.3, "formation_energy_eV_per_atom": -0.367, "structure_is_from": "Alexandria"}, {"formula": "WIr", "space_group": "Pmma", "share_of_atoms": 0.3, "formation_energy_eV_per_atom": -0.301, "structure_is_from": "the Materials Project"}], "energy_above_that_mixture_meV_per_atom": 10}, "notes_on_the_results": {"notes": ["No lower state came from starting with parallel or opposed spins."]}, "run_times": {"relaxation_and_ground_state": ["The learned potential PET-MAD, first guess at the structure, which DFT may not use (4 atoms): 12 s on 4 vCPUs (AMD EPYC).", "Our DFT code, r²SCAN single point, 11 runs: from 5 s (4 atoms, 588 k-points, light settings) to 21 s (8 atoms, 400 k-points, spin-polarised, light settings) on 4 vCPUs (AMD EPYC), summing to 1.7 min.", "Our DFT code, r²SCAN relaxation (4 atoms, 648 k-points, 6 steps): 10 s on 4 vCPUs (AMD EPYC).", "Our DFT code, r²SCAN relaxation (4 atoms, 3,888 k-points, 5 steps): 13 s on 16 vCPUs (AMD EPYC).", "Our DFT code, r²SCAN single point with band energies (4 atoms, 768 k-points, bands at 333 k-points): 12 s on 4 vCPUs (AMD EPYC).", "Our DFT code, r²SCAN single point with density of states (4 atoms, 2,744 k-points): 13 s on 4 vCPUs (AMD EPYC).", "Our DFT code, r²SCAN+SOC single point with density of states (4 atoms, 2,744 k-points): 15 s on 16 vCPUs (AMD EPYC).", "Together these used 17 vCPU-minutes."]}}